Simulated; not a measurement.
{"material": "amorphous Si₈₇B₁₃ oxynitride with 57% N", "nominal_atomic_percent": {"B": 5.19, "N": 34.25, "O": 25.84, "Si": 34.72}, "how_its_cells_were_made": "The learned potential PET-MAD-S 1.6 cooled 6 melts of about 100 atoms (starting temperature 3700 to 4500 K) at 100 to 120 K/ps, with its pressure corrected to DFT's, to 45% of their starting temperature, and then to 300 K in a few ps. VASP, in r²SCAN+rVV10 without spin, then relaxed each glass's atoms and volume at 0 K. Springs kept the hot anions from pairing. So fast a quench leaves more disorder than a real glass has, and the composition may really crystallise or unmix.", "caution": "Some of these results are doubtful; see the notes after them.", "cell": "Number 6 of 6. One cell's values scatter about the glass's.", "atoms_in_the_cell": {"B": 5, "N": 33, "O": 26, "Si": 34}, "structure": {"method": "A learned potential's quench, last relaxed in r²SCAN+rVV10 by our DFT code.", "cubic_cell_side_angstrom": 10.505, "positions_angstrom": {"B": [[2.57, 6.37, 10.25], [8.8, 7.88, 6.77], [9.87, 0.83, 8.5], [2.66, 0.38, 0.48], [3.54, 5.84, 3.31]], "N": [[9.88, 5.1, 9.25], [6.24, 1.24, 9.71], [7.16, 2.08, 3.63], [10.44, 9.16, 1.2], [1.43, 6.98, 5.28], [0.48, 3.86, 1.1], [6.07, 7.93, 0.86], [9.04, 6.44, 6.81], [4.85, 8.09, 6.47], [1.9, 8.28, 2.83], [5.61, 0.28, 1.89], [9.91, 8.78, 6.46], [4.53, 9.22, 9.08], [7.41, 3.61, 8.34], [0.94, 10.17, 4.8], [6.43, 5.61, 6.7], [4.53, 6.52, 4.02], [9.81, 8.16, 3.74], [2.2, 9.34, 7.1], [5.5, 9.09, 3.62], [2.28, 5.06, 9.68], [3.87, 1.07, 10.47], [9.5, 1.31, 1.94], [8.66, 3.85, 2.58], [4.49, 0.44, 7.42], [8.53, 2.98, 10.42], [2.77, 5.05, 2.65], [6.47, 5.37, 2.13], [2.42, 1.73, 6.25], [1.08, 6.84, 7.77], [5.45, 2.92, 6.4], [0.47, 0.98, 7.54], [4.8, 1.3, 4.67]], "O": [[10.03, 0.42, 9.79], [7.27, 6.47, 4.48], [8.62, 4.36, 5.27], [3.13, 0.22, 2.98], [2.61, 9.49, 0.49], [4.94, 4.52, 8.68], [8.62, 10.4, 4.45], [0.38, 6.14, 2.63], [3.17, 5.23, 6.97], [3.32, 9.09, 4.84], [8.59, 7.05, 1.49], [0.57, 4.03, 3.85], [5.89, 2.91, 1.4], [7.48, 8.23, 6.83], [3.85, 6.82, 10.17], [9.64, 2.13, 4.53], [7.42, 5.62, 10.22], [1.58, 7.07, 0.35], [5.9, 4.06, 4.01], [6.02, 7.18, 8.8], [8.58, 1.19, 8.17], [0.62, 4.62, 6.77], [0.76, 2.92, 9.02], [1.48, 0.99, 0.84], [3.05, 2.92, 8.25], [7.9, 9.41, 2.15]], "Si": [[0.78, 7.27, 3.7], [8.31, 4.46, 9.55], [1.52, 8.48, 1.16], [3.36, 4.48, 8.46], [8.67, 1.25, 3.55], [10.45, 0.34, 0.84], [6.03, 5.73, 3.7], [1.03, 8.13, 6.69], [4.75, 0.17, 3.38], [6.03, 4.14, 7.52], [1.13, 4.7, 2.48], [4.17, 1.67, 6.28], [1.59, 2.29, 7.75], [6.28, 9.21, 2.05], [6.17, 7.26, 7.22], [5.07, 7.86, 9.94], [1.74, 5.81, 6.49], [0.76, 4.25, 9.95], [9.86, 9.45, 4.85], [7.89, 5.68, 5.81], [4.63, 8.14, 4.74], [9.47, 2.97, 1.35], [2.23, 9.65, 3.78], [7.14, 6.49, 1.05], [1.49, 0.28, 6.35], [5.99, 2.51, 4.78], [7.65, 2.09, 9.17], [9.18, 8.41, 2.14], [9.51, 3.67, 4.1], [4.81, 0.42, 9.12], [5.4, 1.5, 0.72], [6.9, 3.6, 2.53], [10.27, 5.74, 7.74], [3.94, 9.28, 7.43]]}}, "density": {"method": "The volume that VASP's r²SCAN+rVV10 gave after the learned potential's quench.", "known_error": "It was 4% from the measured density (root mean square) in 45 oxide glasses and dense films.", "g_per_cm3": 2.7}, "thermal_conductivity": {"method": "Calculated by the harmonic theory of Allen and Feldman, in r²SCAN+rVV10 without spin, by our plane-wave PAW DFT code. That relaxed the cell's atoms again at its volume, to 0.003 eV/Å, and found its force constants by perturbation theory, at 500 eV and Γ. They were interpolated to 4×4×4 wavevectors, with the long-ranged forces of the Born charges. A mode's diffusivity sums its couplings to the others by the heat flux, and we gave that sum's delta function a Gaussian's standard deviation of 1.9 meV, which is four spacings of the lower half of the modes. The modes have Bose–Einstein statistics, and the structure is frozen at every temperature. Anharmonicity, the long free paths of sound waves, any electrons' heat and a film's interfaces are left out.", "known_error": "It usually reads low, and it failed its check on films. For about 55 bulk oxide glasses at room temperature, it gave a median 0.8 of the measured value, and 0.65 to 1.1 for eight in ten. About a quarter of those were measured as diffusivities, which we multiplied by our own heat capacities. For 19 oxide and nitride films the median was 0.8 too, but that range was 0.5 to 1.6, and it predicted the changes between one laboratory's films no better than assuming none. In–Zn and In–Ga–Zn oxides read 0.45 to 0.75, and no oxide of Hf or Zr could be checked. Other temperatures are nearly unchecked, and the cold values can be much lower still, as Si₃N₄'s was at 100 K.", "cautions": ["Some of these results are doubtful; see the notes after them."], "at_300_k_w_per_m_k": 1.11, "along_x_y_and_z_at_300_k_w_per_m_k": [1.16, 1.07, 1.11], "by_temperature_w_per_m_k": {"100 K": 0.422, "150 K": 0.668, "200 K": 0.858, "250 K": 1.0, "300 K": 1.11, "400 K": 1.27, "500 K": 1.36, "600 K": 1.42}, "notes_on_the_results": {"cautions": ["In this cell, halving or doubling the Gaussian changes the value at 100 K by 11%."]}}, "dielectric_response": {"method": "Perturbation theory in r²SCAN+rVV10 by our DFT code, on a shifted 2×2×2 mesh, with the ions' part from the harmonic modes at Γ. One soft mode can dominate that part in a cell.", "known_error": "These weren't themselves checked against measurements. In 356 oxide cells both constants were a median 2% above those of a method in VASP, whose static constant erred by about 25% against measured oxides. That one was 1.6 to 1.8 times too high for five of nine films with much La or Zr, and only 0.4 to 0.6 of the four highest measured constants, those of Nb₂O₅, SrTa₂O₆, LaLuO₃ and a bismuth borate.", "electronic_dielectric_constant": 3.17, "static_dielectric_constant": 5.98, "mean_born_charges_e": {"B": 2.22, "N": -2.2, "O": -1.83, "Si": 3.21}}, "notes_on_the_results": {"caution": ["In this cell, as last relaxed in r²SCAN+rVV10 by our DFT code, boron has only two neighbours within 2 Å at 1 of 5 sites. The learned potential's fast quench often leaves such atoms, which a real glass needn't have. In r²SCAN+rVV10, cells with them typically have a harmonic mode at 1,800 to 2,100 cm⁻¹, which cells without them lack."]}, "run_times": ["r²SCAN+rVV10 relaxation, perturbation theory with a field and Allen–Feldman sums in our DFT code (98 atoms): 336 s on 16 vCPUs (AMD EPYC)."]}